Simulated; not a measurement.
{"material": "amorphous B₄₂Si₃₀C₂₁H₇ at 2.500 g/cm³", "nominal_atomic_percent": {"B": 42.0, "C": 21.0, "H": 7.0, "Si": 30.0}, "how_its_cells_were_made": "Learned potentials (NEPs) cooled 6 melts of about 104 atoms (starting temperature 2700 to 3500 K) at 6 to 120 K/ps, at the stated density. Of several coolings of each, the amorphous one of lowest energy was annealed by the learned potential PET-MAD. The amorphous ones were 3 from NEP89 and 3 from the NEP fitted to PBEsol. VASP, in r²SCAN+rVV10 without spin, then relaxed each glass's atoms at 0 K. Springs hindered gas molecules from forming while it was hot. The density is an input. So fast a quench leaves far more dangling bonds than a real film has, and the composition may really crystallise or unmix.", "cell": "Number 3 of 6. One cell's values scatter about the glass's.", "atoms_in_the_cell": {"B": 44, "C": 22, "H": 8, "Si": 31}, "structure": {"method": "A learned potential's quench, last relaxed in r²SCAN+rVV10 by our DFT code.", "cubic_cell_side_angstrom": 10.244, "positions_angstrom": {"B": [[1.88, 6.08, 1.75], [5.57, 4.22, 5.72], [9.29, 0.23, 0.13], [8.69, 8.92, 0.44], [2.81, 7.67, 9.73], [1.52, 4.5, 6.4], [2.28, 0.07, 1.29], [0.24, 0.99, 9.42], [9.67, 1.14, 6.64], [9.72, 9.67, 7.32], [0.41, 6.66, 9.06], [4.46, 5.04, 8.62], [1.02, 8.32, 9.44], [1.8, 7.37, 8.32], [9.19, 4.41, 1.04], [9.82, 8.6, 3.04], [3.56, 7.46, 8.2], [1.11, 8.98, 7.67], [6.28, 7.97, 0.75], [2.32, 9.39, 2.81], [6.27, 6.23, 1.37], [4.42, 8.03, 5.01], [2.46, 8.22, 6.96], [3.7, 5.52, 0.58], [4.21, 8.7, 9.35], [0.69, 9.73, 0.23], [2.26, 2.89, 6.27], [1.08, 1.74, 6.42], [0.83, 9.67, 1.94], [7.42, 6.82, 8.51], [0.76, 0.62, 7.72], [6.99, 6.59, 10.18], [7.58, 8.03, 9.69], [9.82, 6.24, 4.42], [9.21, 3.65, 7.55], [4.97, 5.19, 1.68], [9.23, 7.78, 1.64], [0.03, 4.84, 5.28], [6.15, 1.8, 5.07], [0.65, 0.48, 4.23], [4.64, 1.92, 9.06], [1.37, 4.8, 4.02], [2.38, 10.08, 7.35], [3.35, 1.35, 1.25]], "C": [[3.29, 4.69, 9.54], [2.92, 7.69, 5.55], [5.59, 2.75, 6.32], [5.68, 8.32, 6.04], [6.57, 0.31, 8.27], [10.24, 1.5, 5.22], [3.78, 0.29, 6.79], [10.05, 10.17, 3.02], [4.72, 7.6, 3.5], [2.9, 6.91, 0.88], [5.88, 1.09, 9.4], [10.09, 4.77, 6.88], [5.25, 0.85, 4.12], [2.15, 5.95, 3.29], [4.98, 8.77, 0.48], [10.21, 7.71, 4.31], [4.37, 6.21, 7.63], [8.71, 2.29, 7.21], [6.72, 5.26, 5.86], [1.19, 3.42, 3.27], [4.3, 4.8, 4.98], [2.2, 0.21, 4.08]], "H": [[6.94, 5.7, 4.88], [5.49, 4.39, 8.72], [8.88, 5.86, 3.57], [7.65, 4.86, 6.25], [7.03, 0.91, 5.67], [7.01, 2.41, 4.46], [6.73, 5.83, 9.15], [3.63, 3.96, 4.76]], "Si": [[8.65, 0.77, 2.09], [1.58, 4.94, 8.6], [8.48, 3.78, 9.45], [3.28, 2.86, 10.11], [2.41, 2.25, 4.09], [5.97, 3.47, 1.98], [1.83, 7.68, 4.03], [9.32, 6.39, 7.62], [3.78, 8.22, 1.93], [0.91, 3.93, 1.5], [8.27, 9.73, 8.73], [6.5, 7.71, 2.89], [8.21, 6.03, 1.89], [5.12, 9.43, 7.55], [0.12, 6.18, 0.72], [7.21, 8.62, 4.96], [4.13, 5.77, 3.4], [5.26, 0.32, 0.88], [6.54, 10.23, 2.98], [2.48, 9.85, 9.47], [6.05, 6.67, 6.94], [6.48, 2.74, 10.09], [8.31, 3.15, 2.44], [4.42, 1.99, 2.86], [3.97, 2.14, 7.07], [3.81, 10.24, 4.97], [9.33, 8.21, 5.96], [0.98, 2.83, 9.68], [6.98, 1.76, 7.07], [9.84, 3.1, 4.3], [3.24, 5.83, 6.16]]}}, "density": {"method": "It's an input.", "g_per_cm3": 2.5}, "pressure": {"method": "The static pressure at that density, in r²SCAN+rVV10 by our DFT code.", "known_error": "It was within 1.5 GPa of VASP's in 19 films. It depends on the quench, and isn't a prediction of a deposited film's stress.", "gpa": -2.1}, "thermal_conductivity": {"method": "Calculated by the harmonic theory of Allen and Feldman, in r²SCAN+rVV10 without spin, by our plane-wave PAW DFT code. That relaxed the cell's atoms again at its volume, to 0.003 eV/Å, and found its force constants by perturbation theory, at 500 eV and the k-point (¼, ¼, ¼). They were interpolated to 4×4×4 wavevectors. The long-ranged forces of the Born charges are left out in this cell, where the filled and empty levels at that k-point, which may be a defect's, lie within 0.5 eV, and the levels there are smeared by 0.05 eV. A mode's diffusivity sums its couplings to the others by the heat flux, and we gave that sum's delta function a Gaussian's standard deviation of 1.7 meV, which is four spacings of the lower half of the modes. The modes have Bose–Einstein statistics, and the structure is frozen at every temperature. Anharmonicity, the long free paths of sound waves, any electrons' heat and a film's interfaces are left out.", "known_error": "It failed its check, and can read far too low. For 17 films of silicon nitride, silicon and carbon at room temperature, it gave a median 0.7 of the measured value, and 0.4 to 1.0 for eight in ten. It told them apart no better than one constant does. Hydrogenated silicon came out at a third of the measured value, and a bulk diamond-like carbon at under a tenth. Three carbon films read 0.8 to 1.5 at room temperature, and 0.4 to 0.9 at 100 K.", "cautions": ["Some of these results are doubtful; see the notes after them."], "at_300_k_w_per_m_k": 1.02, "along_x_y_and_z_at_300_k_w_per_m_k": [0.984, 0.918, 1.16], "by_temperature_w_per_m_k": {"100 K": 0.437, "150 K": 0.671, "200 K": 0.834, "250 K": 0.945, "300 K": 1.02, "400 K": 1.12, "500 K": 1.17, "600 K": 1.2}, "notes_on_the_results": {"cautions": ["In this cell, halving or doubling the Gaussian changes the value at 100 K by 18%."]}}, "run_times": ["r²SCAN+rVV10 relaxation, perturbation theory and Allen–Feldman sums in our DFT code (105 atoms): 496 s on 16 vCPUs (AMD EPYC)."]}